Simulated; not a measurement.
{"formula": "Sc2GeO5", "space_group": "C2/c", "property": "surface energy and band edges", "of": {"face": "(0 0 1)", "termination": "GeO, with Sc at 0.18 Å beneath it as cut"}, "method": {"name": "r²SCAN on a slab, with HSE06 for the band edges that are marked so", "program": "dft", "known_error": "In our tests on ten faces, ionisation energies were on average 0.4 eV off in HSE06 and 0.8 in r²SCAN, and up to 1.1 and 1.7 too low (MgO), and seven faces' affinities 0.3 and 0.4 eV off on average, and up to 0.9 and 1.2; the surface energy is untested."}, "notes": ["The band edges are the crystal's own, and leave out the face's states in the gap.", "The cut breaks 14.0 Sc–O (2.13 to 2.20 Å) and 3.5 Ge–O (1.78 Å) bonds per nm², for the two new faces together.", "The slab is bare and stoichiometric. A learned potential (PET-OMat) chose its cut and starting positions, from which r²SCAN relaxed it, with its middle held. A reconstruction may have been missed.", "The remaining notes are on the crystal's structure and ground state.", "The gap in r²SCAN is typically 20 to 30% too narrow, by our tests."], "caution": "The crystal's structure or ground state is in some doubt; see the notes after the results.", "structure": {"cell": {"a": 10.918, "b": 10.491, "c": 10.655, "beta": 93.48}, "sites": [["Sc", "8f", 0.0113, 0.1405, 0.4299], ["Sc", "8f", 0.1548, 0.3512, 0.9382], ["Sc", "8f", 0.1767, 0.3152, 0.2454], ["Ge", "4e", 0, 0.8564, 0.25], ["Ge", "8f", 0.1674, 0.3938, 0.544], ["O", "4e", 0, 0.237, 0.25], ["O", "8f", 0.0128, 0.0482, 0.6149], ["O", "8f", 0.0319, 0.3065, 0.5466], ["O", "8f", 0.1366, 0.2305, 0.7805], ["O", "8f", 0.1537, 0.4557, 0.1135], ["O", "8f", 0.1663, 0.2026, 0.075], ["O", "8f", 0.1761, 0.4536, 0.3881], ["O", "8f", 0.1971, 0.1775, 0.3962]], "relaxed_in": "r²SCAN", "starting_structure": "a calculated one from the Materials Project", "slab": {"atoms": 96, "thickness_A": 21.3, "surface_cell": {"a": 7.57, "b": 7.57, "gamma": 92.3}}}, "values": {"surface_energy_J_per_m2": 1.36, "ionisation_energy_eV": 6.52, "electron_affinity_eV": 1.58, "ionisation_energy_hse06_eV": 7.29, "electron_affinity_hse06_eV": 1.1, "gap_at_face_eV": 4.52, "filled_surface_states_above_valence_top_eV": 0.22, "empty_surface_states_below_conduction_bottom_eV": 0.21, "tensile_surface_stress_averaged_over_directions_N_per_m": 1.7, "outer_atoms_move_out_from_slab_middle_A": {"O": 0.3, "Ge": -0.62}}, "ground_state": {"method": "r²SCAN", "program": "dft", "energy_above_hull_meV_per_atom": 0, "magnetic_order": "none"}, "notes_on_the_results": {"notes": ["The remaining notes are on the crystal's structure and ground state.", "Learned potentials relaxed some other structures of this formula and put them higher, and DFT didn't calculate them, so one may still be lower."]}, "run_times": {"this_property": ["The learned potential PET-OMat, first guess at the structure, which DFT may not use (48 atoms): 10 s on 4 vCPUs (Intel Xeon).", "The learned potential PET-OMat, screening and relaxations of candidate slabs, 4 runs: from 3.2 min (at most 128 atoms, 1 face) to 13 min (at most 200 atoms, 9 faces) on 16 vCPUs (AMD EPYC), summing to 30 min.", "r²SCAN relaxation in a fixed cell, 6 runs (cell with vacuum): from 17 s (48 atoms, 9 k-points, 5 steps) to 1.8 min (144 atoms, 4 k-points, 5 steps) on 16 vCPUs (AMD EPYC), summing to 6.0 min.", "r²SCAN single point, 9 runs: from 10 s (48 atoms, 24 k-points) to 74 s (144 atoms, 6 k-points, cell with vacuum) on 16 vCPUs (AMD EPYC), summing to 5.6 min.", "r²SCAN single point, 3 runs (48 atoms): from 22 s (3×3×3 k-mesh) to 52 s (20 k-points) on 4 vCPUs (Intel Xeon), summing to 2.0 min.", "r²SCAN single point with band energies, 4 runs: from 14 s (48 atoms, 16 k-points, bands at 1 k-point) to 2.7 min (144 atoms, 6 k-points, bands at 17 k-points, cell with vacuum) on 16 vCPUs (AMD EPYC), summing to 7.2 min.", "r²SCAN single point with band energies (48 atoms, 8 k-points, bands at 1 k-point): 25 s on 4 vCPUs (AMD EPYC).", "HSE06 single point with band energies (48 atoms, 8 k-points, bands at 2 k-points): 66 s on 16 vCPUs (AMD EPYC).", "HSE06 single point, 2 runs (96 atoms, 4 k-points, cell with vacuum): 2.4 to 2.5 h each on 32 vCPUs (AMD EPYC).", "HSE06 single point (48 atoms, 4 k-points, cell with vacuum): 12 min on 16 vCPUs (AMD EPYC).", "Together these used 174 vCPU-hours.", "These runs were for 3 cuts of its faces together."]}}